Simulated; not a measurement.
{"formula": "VF3·2H2O", "space_group": "P2_1/c", "property": "magnetic ordering temperature, exchange couplings and magnons", "method": {"name": "r²SCAN+U+rVV10 (U = 1 eV on V) fit to collinear orders' energies, with a classical Monte Carlo", "program": "The DFT code and UppASD 6.0.2", "known_error": "On oxides and fluorides with a U it was mostly too low, and came within a quarter of the measured ordering temperature for 7 of 9 in our first test but only 1 of 11 in a second, where it gave 0.1 to 2 times the measured one, and it was far too high for a ferromagnetic iodide."}, "notes": ["These values belong to the calculated collinear order, which may well not be the real one, and another order would have others.", "The couplings are from the energies of collinear orders, with the relaxed crystal held. 23 runs were made, in cells of up to 80 atoms. The k-meshes have 16 to 36 points.", "The Curie–Weiss temperature is much rougher than an ordering temperature, and can have the wrong sign where couplings compete.", "A coupling's neighbours are the number of such pairs that an atom of its first site has, on average.", "With the same couplings, quantum spins S would have mean-field and Curie–Weiss temperatures (S + 1)/S times as large as these classical ones.", "With a U the couplings and magnons may still be too strong. Classical spins order too low, which can hide that in the temperature.", "An element's sites are numbered as they come in the structure.", "The remaining notes are on the crystal's structure and ground state.", "In our tests on five chlorides and bromides, the gap in r²SCAN with a U was up to 1.5 eV too narrow. We have tested no fluoride, whose gap may be several eV too narrow.", "r²SCAN+U+rVV10 can choose the wrong magnetic order, or give one to a crystal that really has none."], "structure": {"cell": {"a": 5.398, "b": 9.81, "c": 7.161, "beta": 107.98}, "sites": [["V", "2a", 0, 0, 0], ["V", "2d", 0.5, 0, 0.5], ["O", "4e", 0.1265, 0.1634, 0.875], ["O", "4e", 0.2464, 0.6293, 0.0699], ["H", "4e", 0.2238, 0.148, 0.7812], ["H", "4e", 0.2265, 0.2318, 0.9684], ["H", "4e", 0.2464, 0.7241, 0.0246], ["H", "4e", 0.2485, 0.6326, 0.2075], ["F", "4e", 0.244, 0.6183, 0.4401], ["F", "4e", 0.2445, 0.0478, 0.2512], ["F", "4e", 0.3854, 0.1483, 0.6231]], "relaxed_in": "r²SCAN+U+rVV10 (U = 1 eV on V)", "starting_structure": "a measured one from the Crystallography Open Database"}, "values": {"neel_temperature_K": null, "mean_field_temperature_K": null, "curie_weiss_temperature_K": -13, "model_keeps_the_order": null, "magnon_bandwidth_meV": null, "mean_spins_with_what_they_induce_μB": {"V1": 2.0, "V2": 2.0}, "chief_couplings": [{"pair": "V1–V2", "distance_Å": 3.76, "neighbours": 2, "spins": "opposed", "J_meV": -1.89}, {"pair": "V1–V2", "distance_Å": 5.6, "neighbours": 2, "spins": "parallel", "J_meV": 0.02}, {"pair": "V1–V1", "distance_Å": 6.07, "neighbours": 4, "spins": "opposed", "J_meV": 0.01}, {"pair": "V1–V1", "distance_Å": 7.52, "neighbours": 2, "spins": "parallel", "J_meV": 0.12}, {"pair": "V2–V2", "distance_Å": 6.07, "neighbours": 4, "spins": "opposed", "J_meV": 0.01}, {"pair": "V2–V2", "distance_Å": 7.16, "neighbours": 2, "spins": "parallel", "J_meV": -0.01}, {"pair": "V2–V2", "distance_Å": 7.52, "neighbours": 2, "spins": "parallel", "J_meV": 0.11}]}, "ground_state": {"method": "r²SCAN+U+rVV10", "program": "dft", "energy_above_hull_meV_per_atom": 0, "magnetic_order": "antiferromagnetic"}, "notes_on_the_results": {"notes": ["They are fitted to E = −Σ J e·e over pairs of unit vectors, so a positive J favours parallel spins. There are 14 couplings, out to 7.5 Å, which take in those of longer bonds. Of the couplings, 7 are too small to tell from none, and taken as none. The fit misses the energies by 0.00 meV per spin, where those energies span 3.8 meV per spin.", "All of one atom's couplings add up to: V1 +4.02, V2 +4.00 meV. In such a sum each counts as positive where it favours this order. In the model, parallel spins lie 3.7 meV per spin above this order, with the structure held.", "Cooled in UppASD, the model ends in a spiral or canted state, 0.01 meV per spin below this order. That gain is 0.4% of the cooled state's energy. In that state the V1–V2 pairs at 5.60 Å that are parallel in this order have a mean cosine of +0.01, and the V1–V1 pairs at 6.07 Å that are opposed in this order have a mean cosine of 0.00. The gain is under twice what the fit misses its own energies by, so it doesn't show which state is really lower.", "In a classical Monte Carlo (UppASD) it is disordered even at a twenty-fifth of the 16 K of mean field, so no ordering temperature or magnons are given. Its couplings of over a twentieth of the strongest join the spins only into chains.", "The remaining notes are on the crystal's structure and ground state.", "Its volume ends 5% smaller than in the measured structure from which it began. The calculation leaves out thermal and zero-point expansion."]}, "run_times": {"this_property": ["r²SCAN+U+rVV10 single point, 23 runs (spin-polarised): from 15 s (40 atoms, 36 k-points) to 2.1 min (80 atoms, 20 k-points) on 16 vCPUs (AMD EPYC), summing to 20 min.", "UppASD, classical Heisenberg Monte Carlo temperature scan with the model's ground state (4 spins and 22 couplings per cell, supercells of some thousands of spins): 14 s on 16 vCPUs (AMD EPYC).", "Together these used 5.4 vCPU-hours."]}}